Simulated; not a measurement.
{"formula": "Tl2S", "space_group": "P31m", "property": "spontaneous polarisation and its reversal", "method": {"name": "r²SCAN+rVV10, by the Berry phase along a path from a relaxed non-polar structure, at 0 K", "program": "The DFT code, with our own scripts for that structure, the path, the branch and the barrier", "known_error": "In our tests on 22 ferroelectric phases, the polarisation at 0 K was typically 28% from the one measured at finite temperature and usually too high, by half or more in all five with barriers under 5 meV per atom. At worst it was 6.6 times the measured one in SrBi₂Ta₂O₉ and 3.5 times in Sn₂P₂S₆, or 1.9 and 2.3 times other published values, which we took up only after seeing those misses. No measurement tests the barrier or the field."}, "notes": ["The polarisation is the change from the reference, a non-polar structure halfway to the reversed crystal, on the one branch that the Berry phase follows over 5 points of a path from there to the crystal, which are interpolated and not relaxed. It is the charge that this route carries, and one that moves other atoms, or turns whole molecules, can give another size or the opposite sign.", "The reference was relaxed with its symmetry held, and is given with its own axes, origin and order of sites.", "The shifts of the crystal's sites run from the reference to the crystal, and are measured from the mean of the S atoms.", "Of six far references that were found, DFT was given only the two that a learned potential, PET-OMat, chose after relaxing each itself. No value here is the potential's.", "References were sought only in the crystal's primitive cell. An antipolar order that needs a larger cell wasn't tried, and could lie far lower, even below the crystal.", "Spin–orbit coupling, which the path leaves out, may narrow the gap along it, and if it closes the gap the polarisation doesn't hold.", "The tests that give the known error had no compound of Tl.", "The remaining notes are on the crystal's structure and ground state.", "Without spin–orbit coupling, a narrow gap in r²SCAN+rVV10 of a compound of Sb, Te, Hg or Tl can be too wide as well as too narrow.", "With spin–orbit coupling a gap in r²SCAN+rVV10 is usually too narrow, so it needn't be nearer the real one than the gap without."], "caution": "Some of these results are doubtful; see the notes after them.", "values": {"spontaneous_polarisation_μC_per_cm2": 3.5, "switching_barrier_upper_bound_meV_per_atom": 0.2, "polar_well_depth_upper_bound_meV_per_atom": 0.2, "ideal_switching_field_upper_bound_MV_per_cm": null, "its_components_along_the_axes_μC_per_cm2": {"c": 3.5}, "quanta_between_branches_μC_per_cm2": {"c": 37.4}, "shifts_along_the_polarisation_Å": {"Tl1": 0.02, "Tl2": 0.02, "S1": -0.08, "S2": 0.04}, "reference_band_gap_eV": 0.95, "reference_energy_above_the_crystal_meV_per_atom": 0.2, "reference_structure": {"space_group": "P-3", "cell": {"a": 7.035, "c": 6.082}, "sites": [["Tl", "6g", 0.049, 0.3589, 0.2738], ["S", "1a", 0, 0, 0], ["S", "2d", "1/3", "2/3", 0.9167]]}}, "structure": {"cell": {"a": 7.032, "c": 6.082}, "sites": [["Tl", "3c", 0.2903, 0, 0], ["Tl", "3c", 0.6249, 0, 0.4521], ["S", "1a", 0, 0, 0.6264], ["S", "2b", "1/3", "2/3", 0.7713]], "relaxed_in": "r²SCAN+rVV10", "starting_structure": "a calculated one from the Materials Project"}, "ground_state": {"method": "r²SCAN+rVV10", "program": "dft", "energy_above_hull_meV_per_atom": 0, "magnetic_order": "none"}, "notes_on_the_results": {"notes": ["The energy hardly changes along the path, so the calculation can't tell whether the crystal is polar at all.", "No switching field is given, since the path doesn't rise clearly above the crystal.", "The path has a gap at every point that was calculated.", "The search went on to far references, which take a large shear, or a shift of over 1.2 Å for some atom or 0.56 Å as a root mean square. Their paths' values are printed only for comparison, since a real crystal may well not switch by so long a route.", "A far one, in space group P-6m2, lies 55.2 meV per atom above the crystal. Its unrelaxed path's barrier is 130 meV per atom, and it carries 3.5 μC/cm².", "A far one, in space group P-62m, lies 130 meV per atom above the crystal. Its unrelaxed path's barrier is 130 meV per atom, and it carries 15.2 μC/cm².", "The remaining notes are on the crystal's structure and ground state.", "The crystal's relaxation began in space group R3 with 27 atoms in the primitive cell, and ended within 0.03 Å of the higher symmetry of space group P31m."]}, "run_times": {"this_property": ["r²SCAN+rVV10 relaxation, 4 runs (9 atoms): from 6 s (180 k-points, 2 steps) to 7 s (150 k-points, 2 steps) on 16 vCPUs (AMD EPYC), summing to 26 s.", "r²SCAN+rVV10 relaxation, 4 runs (9 atoms): from 12 s (100 k-points, 2 steps) to 21 s (4×4×4 k-mesh, 11 steps) on 4 vCPUs (AMD EPYC), summing to 70 s.", "r²SCAN+rVV10 single point with band energies, 2 runs (9 atoms): 8 s (112 k-points, bands at 80 k-points) and 10 s (4×4×4 k-mesh, bands at 70 k-points) on 16 vCPUs (AMD EPYC).", "r²SCAN+rVV10 single point with band energies, 8 runs: from 6 s (3 atoms, 256 k-points, bands at 24 k-points) to 14 s (9 atoms, 112 k-points, bands at 33 k-points) on 4 vCPUs (AMD EPYC), summing to 85 s.", "r²SCAN+rVV10 single point with Berry-phase polarisation, 12 runs (9 atoms): from 6 s to 12 s (both of those: 324 k-points) on 16 vCPUs (AMD EPYC), summing to 1.8 min.", "r²SCAN+rVV10 single point with Berry-phase polarisation, 12 runs (9 atoms): from 11 s (252 k-points) to 21 s (324 k-points) on 4 vCPUs (AMD EPYC), summing to 3.1 min.", "The learned potential PET-OMat, screening of polarisation-switching paths (9 atoms, 6 paths): 21 s on 4 vCPUs (AMD EPYC).", "r²SCAN+rVV10 single point (3 atoms, 500 k-points): 8 s on 4 vCPUs (AMD EPYC).", "Together these used 66 vCPU-minutes."]}}